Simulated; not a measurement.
{"step": "CH3CH2CH2* → CH3CH2CH* + H*", "face": "Rh(211)", "about": "Part of a network of reactions for the thermal atomic layer deposition of Rh on itself. The slab was cut from the crystal at rev-vdW-DF2's lattice (a = 3.811 Å), and is 8.4 Å thick, with its lowest 50% of atoms held. It has (111) terraces three atoms wide, between (100) steps. In rev-vdW-DF2's tests of this slab with Cl, CO and an adatom, a finer k-mesh than the energies' moved an energy of adsorption by up to 0.02 eV (1.3%), a wider cell (where the site was the same) by 0.006 eV (0.4%), and more held layers by 0.03 eV (1.7%), where the percentages are of those energies' mean size. The clean slab has no moment in rev-vdW-DF2, but r²SCAN+rVV10 has a magnetic state that is 2 meV an atom lower, which isn't used.", "method": "Plane-wave PAW DFT in our DFT code. rev-vdW-DF2 made the structures and vibrations, from starts that learned potentials proposed, and r²SCAN+rVV10, optB88-vdW and RPBE are single points on those structures. optB88-vdW is close kin to rev-vdW-DF2, so their agreement shows little, and RPBE has no dispersion, so it binds large fragments too weakly. A star marks what is adsorbed. Each fragment is alone in its cell on a clean face, where a film that grows is crowded and rough. Energies are electronic, with no zero-point energy unless they say so. The slab is Rh72, with its lowest 36 atoms held, in a cell of 1.07 nm² by 25 Å, with a dipole correction. Its k-mesh is 2×2 shifted for structures and 3×3 for energies, which are extrapolated from a Gaussian smearing of 0.2 eV. Each energy had a search for lower electronic states. rev-vdW-DF2's also tested for a magnet, and the other methods have spin only where it found one. Wavenumbers are with the slab held still, so by the reduced mass the stretch of a bond to one of its atoms is too low, by up to about half where that atom is much the lighter. Reactants and products are each at their lowest found, and apart, from runs that aren't among those timed here. Atoms count as bonded within 1.22 times the sum of their covalent radii plus 0.1 Å, and hollows of different stacking aren't told apart.", "search": "The learned potential PET-MAD began 18 scans and 40 guesses with the bonds half made, and refined the lowest, which it also tried at 24 other places. Another learned potential climbed from 32 copies of the lowest tops. DFT tried 4 of the lowest paths, and a lower one may exist. Moves between sites and conformers are taken to be faster than the step. One calculator jumped between all these structures, which is the likely cause of any warning on its trajectory's energy.", "known_errors": ["Against 15 barriers of small molecules on Ru, Rh, Ir and NiAl, derived from measurements (three are those of functionals that match molecular beams, one of them RPBE), the mean absolute error was 0.41 eV (46% of the mean size) in rev-vdW-DF2, 0.50 (55%) in r²SCAN+rVV10, 0.35 (39%) in optB88-vdW and 0.16 (18%) in RPBE. On average rev-vdW-DF2 put the 7 from the gas 0.56 eV (77%) too low, the 5 splittings on the surface 0.29 eV (31%) too low and the 3 recombinations 0.28 eV (22%) too high. In rev-vdW-DF2, 29 differences between them of over 0.2 eV (0.87 on average) were 58% off, and 86% had the right sign. So rev-vdW-DF2 missed our pass mark (0.2 eV and 25%, with differences under 50% off and 85% right in sign). RPBE met it. Trends between faces are barely tested. No measured case had a halogen, a precursor or a large ligand, or was on Mo or a silicide.", "A random 162 steps were searched again on PET-MAD alone, about three times as hard and from another seed. In rev-vdW-DF2 its top was over 0.1 eV lower (about 14% of a typical barrier) in 24, and that much higher in 11. Only 10 of the lower ones were converged saddles that lead to the products, and those were at most 0.5 eV lower.", "As a test of the program alone, VASP made r²SCAN+rVV10 single points on the same structures for 1099 steps of smaller fragments without spin. Its barriers differed from our DFT code's by a mean 0.004 eV (0.6% of their mean size), and by at most 0.03."], "outcome": "The top is a saddle that was converged on DFT's forces, with a negative curvature along its mode. DFT relaxations from its two sides gave the structures before and after it. Those could stop at 0.05 eV/Å, so either may be a shelf and no true minimum.", "top_above_the_reactants_eV": {"rev-vdW-DF2": 0.31, "r²SCAN+rVV10": 0.32, "optB88-vdW": 0.34, "RPBE": 0.32, "range": "0.03 eV, 9% of their mean size (0.03 eV without RPBE)"}, "reaction_energy_eV": {"rev-vdW-DF2": -0.2, "r²SCAN+rVV10": -0.22, "optB88-vdW": -0.19, "RPBE": -0.18, "range": "0.04 eV, 20% of their mean size (0.03 eV without RPBE)", "signs": "agree"}, "rates": {"about": "By transition-state theory, at kT/h over the highest in free energy of the top and the two sides, with no tunnelling, diffusion or count of equivalent paths. Where two fragments meet, a constant is per site, and is to be multiplied by both coverages. The adsorbate's atoms vibrate harmonically on a rigid slab, with imaginary modes and those under 50 cm⁻¹ raised to that, which understates the entropy of what is loosely bound.", "°C": [200, 300, 400], "forward": {"rev-vdW-DF2_zero_point_change_to_the_top_eV": -0.11, "rev-vdW-DF2_prefactor_over_the_top_at_300_°C_per_s": "6.8e+12", "log10_rate_constant_per_s": {"rev-vdW-DF2": [10.6, 11.0, 11.3], "r²SCAN+rVV10": [10.5, 10.9, 11.3], "optB88-vdW": [10.3, 10.8, 11.1], "RPBE": [10.4, 10.9, 11.3], "range": [0.3, 0.2, 0.2], "range_without_RPBE": [0.3, 0.2, 0.2]}}, "backward": {"rev-vdW-DF2_zero_point_change_to_the_top_eV": 0.01, "rev-vdW-DF2_prefactor_over_the_top_at_300_°C_per_s": "6.7e+12", "log10_rate_constant_per_s": {"rev-vdW-DF2": [7.2, 8.2, 8.9], "r²SCAN+rVV10": [6.9, 8.0, 8.7], "optB88-vdW": [7.1, 8.1, 8.9], "RPBE": [7.3, 8.3, 9.0], "range": [0.4, 0.3, 0.3], "range_without_RPBE": [0.3, 0.2, 0.2]}}}, "in_rev-vdW-DF2": {"apart": {"CH3CH2CH2*": "C to 2 Rh; H to 1 Rh", "CH3CH2CH*": "C to 2 Rh", "H*": "H to 2 Rh"}, "along_the_path": {"before": {"eV_against_the_top_on_the_structures_mesh": -0.3, "parting_C1–H2_Å": 1.17, "bonded": "C to 2 Rh; H to 1 Rh"}, "top": {"eV_against_the_top_on_the_structures_mesh": 0.0, "parting_C1–H2_Å": 1.64, "bonded": "C to 2 Rh; H to 1 Rh"}, "after": {"eV_against_the_top_on_the_structures_mesh": -0.54, "parting_C1–H2_Å": 2.78, "bonded": "C to 2 Rh; H to 2 Rh"}}, "at_the_top": {"bonds_to_the_slab_Å": {"C1–Rh(s)": [2.06, 2.09], "H2–Rh(s)": [1.62]}, "own_bonds_Å": {"C1–C4": 1.52, "C4–C7": 1.53}, "bader_charge_e": -0.14, "bader_charges_e": {"C1": -0.22, "C4": 0.05, "C7": 0.02}, "work_function_eV": {"clean": 5.15, "with_it": 4.79}, "d_band_centre_of_the_bonded_atoms_when_clean_eV": -1.59, "largest_move_of_a_slab_atom_Å": 0.1, "wavenumbers_cm-1": "765i 50 85 93 183 225 256 352 463 539 754 875 882 990 1024 1053 1175 1235 1285 1351 1405 1433 1438 1887 2886 2894 2919 2921 2986 3005", "structure_Å": "C1 0.00 0.00 1.61; H2 1.04 -1.27 1.69; H3 -0.68 -0.48 2.34; C4 0.82 1.11 2.24; H5 1.42 0.68 3.07; H6 1.54 1.51 1.51; C7 -0.06 2.24 2.78; H8 -0.62 2.73 1.97; H9 0.56 3.01 3.27; H10 -0.79 1.87 3.52; Rh(s) 0.82 -1.18 0.09; Rh(s) -1.26 0.47 0.05"}}, "run_times": ["a search for a fragment's poses with the learned potential PET-MAD (82 atoms): 507 s on 16 vCPUs (AMD EPYC).", "a search for a step's saddles with the learned potential PET-MAD (82 atoms): 558 s on 16 vCPUs (AMD EPYC).", "rev-vdW-DF2 search for a saddle and its ends in our DFT code, with the learned potential PET-MAD choosing the steps, 2 runs (82 atoms): 386 to 1,572 s each on 16 vCPUs (AMD EPYC, Intel Xeon).", "rev-vdW-DF2 relaxation of a slab in our DFT code (72 atoms): 34 s on 16 vCPUs (AMD EPYC).", "rev-vdW-DF2 single point on a slab in our DFT code, with a search for lower electronic states, 3 runs (72 to 82 atoms): 25 to 703 s each on 16 vCPUs (AMD EPYC, Intel Xeon).", "r²SCAN+rVV10 single point on a slab in our DFT code, with a search for lower electronic states, 2 runs (72 to 82 atoms): 122 to 199 s each on 16 vCPUs (AMD EPYC).", "optB88-vdW single point on a slab in our DFT code, with a search for lower electronic states, 2 runs (72 to 82 atoms): 38 to 57 s each on 16 vCPUs (AMD EPYC).", "RPBE single point on a slab in our DFT code, with a search for lower electronic states, 2 runs (72 to 82 atoms): 29 to 156 s each on 16 vCPUs (AMD EPYC).", "searches for saddles and their ends with a learned potential, and not DFT (82 atoms): 16 s on one shared H100.", "rev-vdW-DF2 force constants of an adsorbate by finite differences in our DFT code, 2 runs (82 atoms): 528 to 699 s each on 16 vCPUs (AMD EPYC, Intel Xeon)."]}